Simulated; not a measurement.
{"formula": "Hf4GaN2", "space_group": "Cmcm", "property": "optical response and colour of a metal", "method": {"name": "r²SCAN", "program": "dft", "known_error": "In our tests on 21 metals, its reflectance near 633 nm missed the measured one by 4 percentage points in the median, but by 19 to 28 in copper, TiN and AuAl₂, and in an earlier test by 38 in VN."}, "notes": ["The spectrum is that of independent particles, without local fields or spin–orbit coupling. The free electrons' damping isn't calculated, but taken as 0.1 eV. The transitions between bands are smeared by 0.1 eV, and their lifetimes, which would smooth peaks and dips, are left out.", "A reflectance is a flat surface's at normal incidence, and the colour is that of its mirror reflection in daylight. They and ε are means over polarisations. The film is free-standing and has that mean ε, and the sunlight is AM1.5G. The sphere is far smaller than the wavelength, and a value for a range is a mean over photon energy.", "The lowest plasmon is taken as the first energy at which ε₁ rises through zero with an ε₂ under 2, or under 5 if that zero is sharp. The strongest peak of energy loss can lie far higher. Over 8 eV ε₁ often grazes zero, so the plasmon can be many eV wide, and another zero could have counted. Its energy hasn't been tested against measurement."], "structure": {"cell": {"a": 3.334, "b": 11.041, "c": 11.367}, "sites": [["Hf", "4a", 0, 0, 0], ["Hf", "4c", 0, 0.4208, 0.25], ["Hf", "8f", 0, 0.2626, 0.6069], ["Ga", "4c", 0, 0.108, 0.25], ["N", "8f", 0, 0.3668, 0.0617]], "relaxed_in": "r²SCAN", "starting_structure": "a calculated one from the Alexandria database"}, "values": {"unscreened_plasma_energy_of_free_electrons_eV": 3.48, "least_unscreened_plasma_energy_over_polarisations_eV": 2.43, "polarisation_of_plasmon_and_onset": "along a", "lowest_plasmon_eV": 17.69, "interband_onset_eV": null, "reflectance_percent": {"450 nm": 43, "550 nm": 48, "633 nm": 52, "650 nm": 52}, "permittivity_at_633_nm": {"ε1": 0.17, "ε2": 18}, "interband_ε2": {"0.5 eV": 42, "0.75 eV": 30, "1 eV": 30, "1.25 eV": 25, "1.5 eV": 23, "2 eV": 17, "3 eV": 13, "5 eV": 7.5}, "colour_CIELAB": {"L*": 75, "a*": 2, "b*": 5, "C*": 5}, "sunlight_absorbed_by_an_opaque_piece_percent": 47, "daylight_through_a_10_nm_film_percent": 29, "width_of_hyperbolic_range_eV": 0.0, "absorption_of_a_small_sphere_in_water_um2_per_um3": {"400 to 700 nm": 16, "700 to 1350 nm": 5.7}, "mean_interband_ε2_from_800_to_2500_nm": 29}, "ground_state": {"method": "r²SCAN", "program": "dft", "energy_above_hull_meV_per_atom": 51, "magnetic_order": "none"}, "notes_on_the_results": {"notes": ["The free electrons' plasma energy is 3.48 eV (4.9 along a, 2.5 along b and 2.4 along c). The plasmon is given for light polarised along a, where the crystal conducts best. That polarisation's ε₁ first rises through zero at 2.12 eV, but with an ε₂ of 15 that is too damped to count as a plasmon. The lowest zero that is sharp, or has little loss, is the plasmon at 17.69 eV.", "For light polarised along a, the ε₂ of the transitions between bands is already over 1 at 0.3 eV, the lowest energy that is looked at, so no onset is given. A clear window, in which it stays under 1 just above the plasmon, is looked for only where the plasmon lies under 5 eV.", "At 633 nm, by axis, ε is −2.0 + 17i along a, 0.73 + 18i along b and 1.8 + 18i along c. Depending on the polarisation, it reflects 53% along a, 52% along b and 50% along c, a contrast of 3 points.", "The absorption of a small sphere of it in water has no strong, clear peak between 0.5 and 5 eV, but rises to 49 μm² per μm³ by 5 eV. The sphere's plasmon needs ε₁ near −3.5 and a small ε₂.", "From 0.53 eV to 2.11 eV, ε₁ is negative for one polarisation and positive for another, and that is the widest of several such stretches. But to count as hyperbolic it has to be larger in size than ε₂ in both, and no such range is 0.05 eV wide. Within that stretch it comes nearest at 0.80 eV, where ε is −17 + 30i along a, −1.2 + 38i along b and 16 + 30i along c."]}, "run_times": {"this_property": ["r²SCAN single point with independent-particle optics (14 atoms, 324 k-points, 104 empty bands, k·p interpolation between the k-points): 53 min on 4 vCPUs (AMD EPYC 9R45)."]}}